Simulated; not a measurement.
{"formula": "K3LaP2S8", "space_group": "P2_1/c", "property": "Bader charges", "method": {"name": "r²SCAN+rVV10, with Bader's analysis of the density", "program": "our DFT code", "known_error": "In our tests on over 100 crystals, our DFT code's and VASP's mean charges of an element differed by 0.01 e in the median, and by about 0.3 e at most, in perchlorates, where our DFT code's match a calculation with all the electrons."}, "notes": ["Sites are numbered by element in the order of the structure's list, and are given only where an element's atoms differ by 0.05 e or more.", "A Bader charge is not an oxidation state: in a salt it's usually smaller, and in an alloy it also counts how the atoms share the space.", "Our own script averages the atoms' charges, and gives any maximum of the density on a bond between two like atoms of a non-metal or metalloid to those atoms.", "The remaining notes are on the crystal's structure and ground state.", "The gap in r²SCAN+rVV10 is typically 20 to 30% too narrow, by our tests."], "structure": {"cell": {"a": 9.12, "b": 16.948, "c": 9.411, "beta": 90.95}, "sites": [["K", "4e", 0.1183, 0.211, 0.3716], ["K", "4e", 0.2288, 0.0262, 0.9833], ["K", "4e", 0.3819, 0.7033, 0.6252], ["La", "4e", 0.2739, 0.5143, 0.0309], ["P", "4e", 0.0225, 0.6008, 0.7739], ["P", "4e", 0.4893, 0.105, 0.2502], ["S", "4e", 0.0376, 0.0197, 0.313], ["S", "4e", 0.0645, 0.6282, 0.5712], ["S", "4e", 0.1615, 0.6601, 0.9089], ["S", "4e", 0.189, 0.1309, 0.6808], ["S", "4e", 0.2931, 0.6223, 0.283], ["S", "4e", 0.3655, 0.1749, 0.126], ["S", "4e", 0.4523, 0.5153, 0.7431], ["S", "4e", 0.4578, 0.1288, 0.4625]], "relaxed_in": "r²SCAN+rVV10", "starting_structure": "a measured one from the Crystallography Open Database"}, "values": {"mean_charges_e": {"K": 0.85, "La": 1.93, "P": 1.65, "S": -0.97}, "charges_of_unlike_sites_e": {"S1": -0.97, "S2": -0.99, "S3": -0.96, "S4": -0.96, "S5": -0.96, "S6": -1.01, "S7": -0.97, "S8": -0.96}, "mean_basin_volumes_Å3": {"K": 21.8, "La": 20.6, "P": 9.8, "S": 32.1}}, "ground_state": {"method": "r²SCAN+rVV10", "program": "our DFT code", "energy_above_hull_meV_per_atom": 0, "magnetic_order": "none"}, "run_times": {"this_property": ["Our DFT code, r²SCAN+rVV10 single point with Bader charges (56 atoms, 36 k-points): 52 s on 16 vCPUs (AMD EPYC)."]}}